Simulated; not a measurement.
{"formula": "K3Sc3US8", "space_group": "R-3m", "property": "refractive index and optical absorption", "method": {"name": "r²SCAN+rVV10 by independent particles, moved to HSE06's gap, without excitons, local fields, phonons or spin–orbit coupling", "program": "dft", "known_error": "We have no test on magnets, and in our tests on 54 other crystals with direct gaps over 1.2 eV, it missed the refractive index measured below the gap by 3% on average."}, "notes": ["Spin–orbit coupling, which is left out, splits a partly filled f shell, and may change the gap and this spectrum markedly.", "The onsets share the error of HSE06's gap. We have no test on such magnets, and in our tests on four magnetic dioxides of actinides HSE06 missed the measured gap by 0.3 eV on average.", "The remaining notes are on the crystal's structure and ground state.", "A partly filled 5f shell has several states in r²SCAN, and a calculation can end in one that is up to 0.1 eV per atom above the lowest, with another gap and another ranking of the magnetic orders.", "The ground state's moments on uranium are the spins alone, without the orbital moments that spin–orbit coupling brings. The real moments on uranium, and their order, may be quite different, or they may vanish.", "r²SCAN puts the filled 5f levels of uranium too high and the empty ones too low, so the real gap may be much wider than r²SCAN's.", "r²SCAN+rVV10 can choose the wrong magnetic order, or give one to a crystal that really has none."], "caution": "Some of these results are doubtful; see the notes after them.", "values": {"refractive_index_at_long_wavelengths": 2.2, "electronic_permittivity": 4.83, "refractive_index_at_589_nm": 2.33, "refractive_index_at_589_nm_by_polarisation": {"across c": 2.42, "along c": 2.14}, "birefringence_at_long_wavelengths": 0.206, "birefringence_at_589_nm": 0.318, "abbe_number": null, "onset_of_direct_absorption_at_1_per_μm_eV": 2.41, "onset_above_band_gap_eV": 0.02, "onset_of_direct_absorption_at_10_per_μm_eV": 4.31, "direct_absorption_at_589_nm_per_μm": 0, "efficiency_of_an_ideal_solar_cell_0.5_μm_thick_by_direct_absorption_percent": 13.1}, "structure": {"cell": {"a": 7.664, "c": 21.927}, "sites": [["K", "9d", 0.5, 0, 0.5], ["Sc", "9e", 0.5, 0, 0], ["U", "3a", 0, 0, 0], ["S", "6c", 0, 0, 0.2693], ["S", "18h", 0.161, 0.839, 0.6014]], "relaxed_in": "r²SCAN+rVV10", "starting_structure": "a calculated one from the Alexandria database"}, "ground_state": {"method": "r²SCAN+rVV10", "program": "dft", "energy_above_hull_meV_per_atom": 13, "magnetic_order": "antiferromagnetic"}, "notes_on_the_results": {"notes": ["Every transition is moved up by 1.50 eV, which makes the least direct gap 2.39 eV, as in HSE06. That is also its band gap.", "The transition across r²SCAN+rVV10's least direct gap is forbidden or nearly so: its Kane energy 2|p|²/m is under 0.01 eV. The first transition at that point whose mean Kane energy is 1 eV or more lies 2.60 eV higher.", "Some polarisation reaches 1 per μm at 2.39 eV, and at 2.71 eV all of them do, a spread of 0.32 eV. By axis, it is first reached at 2.40 eV across c and 2.70 eV along c. In between, the strongest absorption falls back to 1.0 per μm, at 2.57 eV.", "Up to 9 eV, the mean ε₂, smoothed by 0.1 eV, has 5 peaks, of which the lowest in energy and the most prominent are 0.78 at 2.8 eV, 7.1 at 4.9 eV, 6.5 at 6.9 eV and 5.8 at 7.9 eV.", "The mean index rises by 0.0157 from 656 to 486 nm, for an Abbe number of 84.6, which doesn't count, since the crystal absorbs at or near those wavelengths.", "Sunlight (AM1.5G) offers 7.7 mA/cm² above the band gap of 2.39 eV, of which a film 500 nm thick on a mirror, with no reflection at its front, absorbs 6.8. With only the radiative loss of a perfect absorber with that gap, a film's efficiency would be 13.1%. That is as uncertain as the absorption near the edge.", "The shift exceeds the gap that it corrects, so the strength of the absorption near the edge is uncertain. Where that absorption is strong, the index is uncertain too, even at long wavelengths. In a magnet one shift for all transitions is crude, and those within an ion's own shell, which colour many such crystals, are missing. Its magnetic order, with its orbitals, has less symmetry than the given structure, and so adds to any difference between polarisations. Domains, or warmth, would average that part out. With uranium, spin–orbit coupling could lower the edge by anything from almost nothing to about 1.2 eV, and no value from this spectrum is corrected for that. If p, d or f levels of uranium form a band edge, spin–orbit coupling mixes them, which can brighten a weak or forbidden transition, though not one that parity forbids, and can shrink the spread between polarisations. r²SCAN+rVV10 misplaces the f levels of uranium, so the transitions from or to them are unreliable.", "The order of its spins splits polarisations that the given structure makes alike, so the spread of the onsets is unsure, and the birefringence may owe something to that order.", "The remaining notes are on the crystal's structure and ground state.", "A distortion to a lower symmetry strains the crystal by up to 0.3%, which is averaged out in the structure that is given."]}, "run_times": {"this_property": ["HSE06 single point with band energies, 2 runs (30 atoms, 12 k-points, bands at 7 k-points, spin-polarised): 36 to 56 min each on 32 vCPUs (Intel Xeon).", "PBEsol+U single point, 2 runs (30 atoms, 4 k-points, spin-polarised): 31 s to 14 min each on 4 vCPUs (Intel Xeon).", "PBEsol+U search for the lowest filling of the orbitals (30 atoms, 4 k-points, spin-polarised, light settings): 13 min on 4 vCPUs (Intel Xeon).", "r²SCAN+rVV10 single point with independent-particle optics, with its SCF unconverged, 3 runs (30 atoms, 75 k-points, spin-polarised): from 3.8 min (1 k-point for the optics, 99 empty bands) to 20 min (189 empty bands) on 16 vCPUs, summing to 34 min.", "r²SCAN+rVV10 single point with independent-particle optics, 2 runs (30 atoms, 75 k-points, spin-polarised): 15 min (1 k-point for the optics, 99 empty bands) and 71 min (189 empty bands, k·p interpolation between the k-points) on 32 vCPUs (Intel Xeon).", "Together these used 106 vCPU-hours."]}}